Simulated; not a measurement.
{"formula": "AlH3", "space_group": "Fd-3m", "property": "Bader charges", "method": {"name": "r²SCAN, with Bader's analysis of the density", "program": "our DFT code", "known_error": "In our tests on over 100 crystals, our DFT code's and VASP's mean charges of an element differed by 0.01 e in the median, and by about 0.3 e at most, in perchlorates, where our DFT code's match a calculation with all the electrons."}, "notes": ["A Bader charge is not an oxidation state: in a salt it's usually smaller, and in an alloy it also counts how the atoms share the space.", "Our own script averages the atoms' charges, and gives any maximum of the density on a bond between two like atoms of a non-metal or metalloid to those atoms.", "The remaining notes are on the crystal's structure and ground state.", "A real form can lie above another if it is made at high pressure or temperature. DFT can also misrank two forms, as r²SCAN puts rutile above anatase, and hcp Co above bcc.", "The gap in r²SCAN is typically 20 to 30% too narrow, by our tests."], "structure": {"origin_choice": 2, "cell": {"a": 9.003}, "sites": [["Al", "16c", 0, 0, 0], ["H", "48f", 0.3191, 0.125, 0.125]], "relaxed_in": "r²SCAN", "starting_structure": "a calculated one from the Materials Project"}, "values": {"mean_charges_e": {"Al": 2.38, "H": -0.79}, "mean_basin_volumes_Å3": {"Al": 4.5, "H": 11.3}}, "ground_state": {"method": "r²SCAN", "program": "our DFT code", "energy_above_hull_meV_per_atom": 10, "magnetic_order": "none"}, "notes_on_the_results": {"notes": ["The basins leave out 15% of the cell, where the density is under 0.001 electrons per bohr³.", "The remaining notes are on the crystal's structure and ground state.", "The crystal lies 10 meV per atom above another structure of this formula, one from the Materials Project in space group R-3c."]}, "run_times": {"this_property": ["Our DFT code, r²SCAN single point with Bader charges (16 atoms, 6×6×6 k-mesh): 10 s on 4 vCPUs (AMD EPYC)."]}}